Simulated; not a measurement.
{"formula": "Y3Mg2Au3Cd", "space_group": "Amm2", "property": "optical response and colour of a metal", "method": {"name": "r²SCAN", "program": "dft", "known_error": "In our tests on 21 metals, its reflectance near 633 nm missed the measured one by 4 percentage points in the median, but by 19 to 28 in copper, TiN and AuAl₂, and in an earlier test by 38 in VN."}, "notes": ["The spectrum is that of independent particles, without local fields or spin–orbit coupling. The free electrons' damping isn't calculated, but taken as 0.1 eV. The transitions between bands are smeared by 0.1 eV, and their lifetimes, which would smooth peaks and dips, are left out.", "A reflectance is a flat surface's at normal incidence, and the colour is that of its mirror reflection in daylight. They and ε are means over polarisations. The film is free-standing and has that mean ε, and the sunlight is AM1.5G. The sphere is far smaller than the wavelength, and a value for a range is a mean over photon energy. The dip is the lowest clear local minimum from 390 to 750 nm, and its place is only rough.", "r²SCAN puts the filled d bands of Au too high, so any transitions from them begin too low, in a true metal by some tenths of an eV.", "The lowest plasmon is taken as the first energy at which ε₁ rises through zero with an ε₂ under 2, or under 5 if that zero is sharp. The strongest peak of energy loss can lie far higher. Over 8 eV ε₁ often grazes zero, so the plasmon can be many eV wide, and another zero could have counted. Its energy hasn't been tested against measurement."], "values": {"unscreened_plasma_energy_of_free_electrons_eV": 3.91, "least_unscreened_plasma_energy_over_polarisations_eV": 3.22, "polarisation_of_plasmon_and_onset": "along a", "lowest_plasmon_eV": 11.71, "interband_onset_eV": null, "reflectance_percent": {"450 nm": 55, "550 nm": 62, "633 nm": 61, "650 nm": 59}, "permittivity_at_633_nm": {"ε1": -5.7, "ε2": 21}, "dip_in_reflectance": {"wavelength_nm": 740, "reflectance_percent": 55}, "interband_ε2": {"0.5 eV": 72, "0.75 eV": 47, "1 eV": 29, "1.25 eV": 22, "1.5 eV": 18, "2 eV": 20, "3 eV": 7.6, "5 eV": 6.8}, "plasmonic_quality_−ε1/ε2_at_633_nm": 0.27, "colour_CIELAB": {"L*": 83, "a*": -4, "b*": 6, "C*": 7}, "sunlight_absorbed_by_an_opaque_piece_percent": 37, "daylight_through_a_10_nm_film_percent": 25, "width_of_hyperbolic_range_eV": 0.0, "absorption_of_a_small_sphere_in_water_um2_per_um3": {"400 to 700 nm": 24, "700 to 1350 nm": 6.3}, "mean_interband_ε2_from_800_to_2500_nm": 35}, "structure": {"cell": {"a": 4.043, "b": 13.127, "c": 7.651}, "sites": [["Y", "2a", 0, 0, 0], ["Y", "4d", 0, 0.2005, 0.3742], ["Mg", "4e", 0.5, 0.1236, 0.7064], ["Au", "2a", 0, 0, 0.598], ["Au", "4e", 0.5, 0.1709, 0.0748], ["Cd", "2b", 0.5, 0, 0.3308]], "relaxed_in": "r²SCAN", "starting_structure": "a guess, made by putting other elements into another crystal's structure, and relaxing or resizing it with learned potentials"}, "ground_state": {"method": "r²SCAN", "program": "dft", "energy_above_hull_meV_per_atom": 0, "magnetic_order": "none"}, "notes_on_the_results": {"notes": ["The free electrons' plasma energy is 3.91 eV (4.9 along a, 3.4 along b and 3.2 along c). The plasmon is given for light polarised along a, where the crystal conducts best. That polarisation's ε₁ first rises through zero at 4.06 eV, but with an ε₂ of 4.4 that is too damped to count as a plasmon. With such a loss a zero counts only if its width is under a fifth of its energy, and this one's width is 1.45 eV. The lowest zero that is sharp, or has little loss, is the plasmon at 11.71 eV.", "Up to 8 eV, the mean ε₂ of the transitions between bands has a local peak of 6.9 at 5.0 eV. For light polarised along a, the ε₂ of the transitions between bands is already over 1 at 0.3 eV, the lowest energy that is looked at, so no onset is given. A clear window, in which it stays under 1 just above the plasmon, is looked for only where the plasmon lies under 5 eV.", "At 633 nm, depending on the polarisation, it reflects 64% along a, 61% along b and 57% along c, a contrast of 8 points by the unrounded values.", "Between 0.5 and 5 eV, a small sphere of it in water absorbs with its most prominent peak at 3.80 eV, where its cross-section for each volume is 81 μm² per μm³ and ε is −2.1 + 3.9i for the polarisation that absorbs most. The sphere's plasmon needs ε₁ near −3.5 and a small ε₂.", "From 4.95 eV to 5.16 eV, ε₁ is negative for one polarisation and positive for another, and that is the widest of several such stretches. But to count as hyperbolic it has to be larger in size than ε₂ in both, and no such range is 0.05 eV wide. Within that stretch it comes nearest at 5.07 eV, where ε is −0.67 + 7.7i along a, 0.59 + 6.7i along b and −0.28 + 6.3i along c."]}, "run_times": {"this_property": ["r²SCAN single point with independent-particle optics (9 atoms, 324 k-points, 141 bands, k·p interpolation between the k-points): 4.3 min on 4 vCPUs (Intel Xeon)."]}}